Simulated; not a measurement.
{"formula": "ZnS", "space_group": "P3m1", "property": "piezoelectric response", "method": {"name": "r²SCAN, from the Berry phases and stresses of strained cells, the Born charges and the vibrations at Γ, at 0 K", "program": "dft", "known_error": "In our tests of r²SCAN on three crystals like wurtzite, d₃₃ was 2 to 20% from the measured one, and a soft crystal's coefficients, or those whose electrons' and atoms' parts largely cancel, can be much further off."}, "notes": ["The coefficients are the independent ones of one domain, in Voigt's notation, with x along a and y in the plane of a and b. e is for a held strain, and d for a free crystal. Both change sign in the inverted crystal.", "The remaining notes are on the crystal's structure and ground state.", "The gap in r²SCAN is typically 20 to 30% too narrow, by our tests."], "caution": "Some of these results are doubtful; see the notes after them.", "values": {"largest_longitudinal_e_C_per_m2": 0.16, "largest_longitudinal_d_pC_per_N": 1.7, "largest_shear_d_pC_per_N": 3.0, "size_of_hydrostatic_d_pC_per_N": 0.2, "largest_longitudinal_g_mV_m_per_N": 21.9, "largest_thickness_coupling_k2_percent": 0.2, "largest_shear_thickness_coupling_k2_percent": 0.4, "largest_clamped_film_e31f_C_per_m2": 0.16, "largest_harvesting_figure_GPa": 0.32, "e_C_per_m2": {"e15": -0.09, "e22": 0.0, "e31": -0.11, "e33": 0.16}, "d_pC_per_N": {"d15": -3.0, "d22": 0.0, "d31": -1.0, "d33": 1.7}, "elastic_constants_GPa": {"C11": 129, "C12": 59.9, "C13": 45.3, "C33": 148, "C44": 30.3, "C14": 0.0}}, "structure": {"cell": {"a": 3.809, "c": 43.622}, "sites": [["Zn", "1a", 0, 0, 0], ["Zn", "1a", 0, 0, 0.143], ["Zn", "1a", 0, 0, 0.2861], ["Zn", "1a", 0, 0, 0.5003], ["Zn", "1a", 0, 0, 0.7144], ["Zn", "1b", "1/3", "2/3", 0.0714], ["Zn", "1b", "1/3", "2/3", 0.2145], ["Zn", "1b", "1/3", "2/3", 0.3575], ["Zn", "1b", "1/3", "2/3", 0.6431], ["Zn", "1b", "1/3", "2/3", 0.8572], ["Zn", "1c", "2/3", "1/3", 0.4289], ["Zn", "1c", "2/3", "1/3", 0.5718], ["Zn", "1c", "2/3", "1/3", 0.7858], ["Zn", "1c", "2/3", "1/3", 0.9287], ["S", "1a", 0, 0, 0.0535], ["S", "1a", 0, 0, 0.1966], ["S", "1a", 0, 0, 0.3397], ["S", "1a", 0, 0, 0.5539], ["S", "1a", 0, 0, 0.7679], ["S", "1b", "1/3", "2/3", 0.125], ["S", "1b", "1/3", "2/3", 0.2681], ["S", "1b", "1/3", "2/3", 0.411], ["S", "1b", "1/3", "2/3", 0.6966], ["S", "1b", "1/3", "2/3", 0.9108], ["S", "1c", "2/3", "1/3", 0.4823], ["S", "1c", "2/3", "1/3", 0.6253], ["S", "1c", "2/3", "1/3", 0.8393], ["S", "1c", "2/3", "1/3", 0.9822]], "relaxed_in": "r²SCAN", "starting_structure": "a calculated one from the Materials Project"}, "ground_state": {"method": "r²SCAN", "program": "dft", "energy_above_hull_meV_per_atom": 0, "magnetic_order": "none"}, "notes_on_the_results": {"notes": ["The longitudinal e is largest in size along c, at +0.16 C/m². Of that, −0.75 comes from the electrons with the atoms held, and +0.91 from the atoms' shifts, which follow the vibration at 272 cm⁻¹ (67% S and 33% Zn, by kinetic energy).", "A plate's most nearly longitudinal thickness vibration has a coupling k² of up to 0.2%, with the plate's normal along c. Along it, the static permittivity with the cell held is 8.6, and the stiffness against stretching is 148 GPa. A shear thickness vibration's k² is up to 0.4%, with the normal along (x, y, z) = (0.52, 0.00, 0.85). Its motion is along (x, y, z) = (0.91, 0.00, −0.41), with an e of 0.12 C/m² in size and a stiffness at zero field of 42.0 GPa. The static permittivity along that normal is 8.6.", "In a film that its substrate holds in the plane, the transverse coefficient e₃₁,f, which is the charge on its faces for a stretch in the plane, is up to 0.16 C/m² in size, with the film's normal along c. With that normal, e₃₁,f is −0.16 C/m² for any stretch in the plane. Of the −0.16, +0.60 comes from the electrons with the atoms held, and −0.76 from the atoms' shifts, which follow the vibration at 272 cm⁻¹ (67% S and 33% Zn, by kinetic energy). The harvesting figure e₃₁,f²/ε is up to 0.32 GPa, with the normal along c, where the film's relative permittivity is 8.6.", "In size, the largest longitudinal d is 1.7 pC/N, along c. The largest voltage coefficient g of a plate with electrodes on its faces, which is d over the free crystal's permittivity, both along its normal, is 21.9 mV m/N, along c. The largest shear coefficient of any cut is 3.0 pC/N in size, with the field along any direction normal to c, and the shear in a plane that contains the field. The hydrostatic coefficient, which is the polarisation that an equal pressure on all sides gives, is 0.2 pC/N in size. For a field along the polar axis, in whichever sense gives the larger result, the least of the three principal strain coefficients is −1.0 pC/N.", "The electrons' and the atoms' parts largely cancel, so e and the figures that follow from it are rough."]}, "run_times": {"this_property": ["r²SCAN DFPT Γ-point phonons, permittivity and Born charges with their ground state (28 atoms, 49 k-points, further k-points of its own for the field's response): 1.7 min on 16 vCPUs (AMD EPYC).", "r²SCAN single point with Berry-phase polarisation (28 atoms, 49 k-points): 32 s on 4 vCPUs (Intel Xeon).", "r²SCAN single point with Berry-phase polarisation, 4 runs (28 atoms, 49 k-points): 19 to 29 s each on 16 vCPUs (Intel Xeon), summing to 91 s.", "Together these used 54 vCPU-minutes."]}}